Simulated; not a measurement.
{"material": "amorphous Hf₅₆Ta₃₉Si₅ oxide", "family": "amorphous high-κ oxides", "design": {"base": "Hf", "second": "Si", "second_percent": 5, "third": "Ta", "third_percent": 39, "fourth": null, "fourth_percent": 0, "nitrogen": 0}, "nominal_atomic_percent": {"Hf": 17.53, "O": 68.7, "Si": 1.56, "Ta": 12.21}, "method": "The learned potential PET-MAD-S 1.6 cooled 6 melts of about 99 atoms (starting temperature 4300 to 4500 K) at 94 to 99 K/ps, with its pressure corrected to DFT's, to 45% of their starting temperature, and then to 300 K in a few ps. r²SCAN+rVV10 then relaxed each glass's atoms and volume at 0 K. Springs kept the hot anions from pairing. So fast a quench leaves more disorder than a real glass has, and the composition may really crystallise or unmix. VASP then calculated the cells in r²SCAN+rVV10 at one k-point, without spin. A cell counts as relaxed if no force is over 0.15 eV/Å. A learned potential proposes how the ions follow a strain or a field, and directions in which it slides are pinned. That can leave one cell's modulus a fifth too high. The moduli are Voigt's averages, an upper bound. Neighbours are counted within 1.32 times the cation's usual distance to its three nearest anions, and their means are over the cations. The mean bond length averages each kind of bond's median. The formation energy is from the elements' crystals and molecules, whose runs had their own cutoff and k-meshes, with no correction. The electrons' responses are plain r²SCAN's. The spectrum is of independent electrons on a finer mesh, with the empty bands raised by HSE06's shift. Tauc's line is fitted where α is 30,000 to 200,000 per cm, and no gap is given where it ends well below the cells' lowest transitions. The index is at 633 nm, from ε∞ in a finite field, with that spectrum's dispersion.", "check_against_measurements": {"summary": "Against measurements on dense films and bulk glasses of oxides and oxynitrides, this method's mean error, and its root-mean-square error in a change, were: density 1% low and 5% (45 cases); Young's modulus 18% low and 21% (29 cases); index 1% high and 3% (34 cases); dielectric constant κ 3% low and 37% (76 cases); Tauc gap 13% low and 23% (31 cases, and 1 with no value). Over amorphous materials of all sorts, they were 1% high and 2% for 50 bond lengths, and 1% high and 13% for 53 coordination numbers. No formation energy or thermal conductivity was compared.", "properties": {"density": {"bar": "met", "least_change_taken_as_resolved": "12%"}, "Young's modulus": {"bar": "missed, with an error in a change of 21% (23% among films), against a bar of 11% and 64% for predicting no change", "least_change_taken_as_resolved": "26%"}, "refractive index": {"bar": "missed, with an error in a change of 4.1% among films, against a bar of 3.5% and 19% for predicting no change", "least_change_taken_as_resolved": "7%"}, "dielectric constant κ": {"bar": "missed, with an error in a change of 37% (45% among films), against a bar of 15% and 90% for predicting no change", "least_change_taken_as_resolved": "57%"}, "Tauc gap": {"bar": "missed, with an error in a change of 23%, against a bar of 9% and 39% for predicting no change", "least_change_taken_as_resolved": "26%"}, "mean bond length": {"bar": "missed, with an error in a change of 2.7% among films, against a bar of 2% and 22% for predicting no change", "least_change_taken_as_resolved": "4%"}, "mean coordination number": {"bar": "missed, with an error in a change of 13% (15% among films), against a bar of 10% and 69% for predicting no change", "least_change_taken_as_resolved": "17%"}}}, "density_g_per_cm3": {"mean": 8.343, "standard_error": 0.135, "cells": 6}, "youngs_modulus_gpa": {"mean": 122.254, "standard_error": 5.929, "cells": 6}, "refractive_index": {"mean": 2.065, "standard_error": 0.021, "cells": 4}, "static_dielectric_constant": {"mean": 17.256, "standard_error": 0.679, "cells": 4}, "tauc_gap_ev": {"mean": 4.894, "standard_error": 0.071, "cells": 4}, "mean_coordination": {"mean": 5.973, "standard_error": 0.088, "cells": 6}, "mean_bond_length_angstrom": {"mean": 2.042, "standard_error": 0.009, "cells": 6}, "formation_energy_ev_per_atom": {"mean": -3.385, "standard_error": 0.012, "cells": 6}, "reuss_lower_bound_on_youngs_modulus_gpa": 105.596, "neighbours": {"Hf": {"O": {"number": 6.317, "median_distance_angstrom": 2.109}}, "O": {"Hf": {"number": 1.61, "median_distance_angstrom": 2.109}, "Si": {"number": 0.098, "median_distance_angstrom": 1.625}, "Ta": {"number": 1.015, "median_distance_angstrom": 1.975}}, "Si": {"O": {"number": 4.0, "median_distance_angstrom": 1.625}}, "Ta": {"O": {"number": 5.75, "median_distance_angstrom": 1.975}}}, "spectrum": {"note": "Near and below the gap it includes the defect states that so fast a quench leaves.", "photon_energy_ev": [3.9, 4.4, 4.9, 5.4, 5.9, 6.4, 6.9, 7.4, 7.9], "epsilon_2": [0.0, 0.0, 0.024, 0.408, 1.409, 2.823, 4.097, 4.718, 4.87]}, "notes_on_the_results": {"remarks": ["HSE06's highest filled and lowest empty levels at Γ, which may be a defect's, lie 4.78, 4.77, 4.88, 5.02 eV apart in the cells. It puts the six levels on each side of the gap 1.09 eV further apart, on average, than r²SCAN does.", "Tauc's line is fitted to the cells' mean r²SCAN spectrum of independent electrons, raised by that much, where α is 30,000 to 200,000 cm⁻¹. α first reaches 10,000 cm⁻¹ at 5.10 eV and 100,000 cm⁻¹ at 5.70 eV.", "The cells' own indices are 2.020, 2.093, 2.037, 2.107, and those cells' mean density is 8.314 g/cm³."]}, "run_times": ["melt and quench on the learned potential PET-MAD-S 1.6 (with VASP's single points, to correct its pressure), 6 runs (99 atoms): 5,864 to 8,347 s each on 4 vCPUs (AMD EPYC).", "r²SCAN+rVV10 relaxation in VASP, 6 runs (99 atoms): 377 to 1,571 s each on 16 vCPUs (AMD EPYC, Intel Xeon).", "r²SCAN response to a field in VASP, 4 runs (99 atoms): 1,321 to 2,282 s each on 16 vCPUs (AMD EPYC, Intel Xeon).", "r²SCAN+rVV10 force constants in VASP, 4 runs (99 atoms): 435 to 978 s each on 16 vCPUs (AMD EPYC, Intel Xeon).", "r²SCAN+rVV10 elastic constants in VASP, 6 runs (99 atoms): 619 to 1,515 s each on 16 vCPUs (AMD EPYC, Intel Xeon).", "HSE06 levels in VASP, 4 runs (99 atoms): 188 to 252 s each on 16 vCPUs (AMD EPYC, Intel Xeon).", "r²SCAN optical spectrum in VASP, 4 runs (99 atoms): 729 to 1,158 s each on 16 vCPUs (AMD EPYC)."]}